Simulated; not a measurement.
{"formula": "KNaTl2Cl4", "space_group": "P2/m", "property": "refractive index and optical absorption", "method": {"name": "r²SCAN+rVV10 by independent particles, moved to HSE06's gap, without excitons, local fields, phonons or spin–orbit coupling", "program": "dft", "known_error": "In our tests on 54 crystals with direct gaps over 1.2 eV, it missed the refractive index measured below the gap by 3% on average, while Abbe numbers were about a quarter too high, and absorption near the edge was often only half the measured."}, "notes": ["If p, d or f levels of Tl form a band edge, spin–orbit coupling mixes them, which can shrink the spread between polarisations.", "The onsets share the error of HSE06's gap. In our tests on ten halides of Tl or Pb, HSE06 without spin–orbit coupling missed the measured gap by 0.3 eV on average, either way.", "In our tests on five halides of Tl or Pb, HSE06's gap with the coupling was 0.4 to 1.0 eV narrower than the measured one.", "Coordinates of k are in the reciprocal axes of the conventional cell.", "The remaining notes are on the crystal's structure and ground state.", "Without spin–orbit coupling, the gap in r²SCAN+rVV10 of a halide of Tl or Pb is typically about 10% too narrow.", "With spin–orbit coupling a gap in r²SCAN+rVV10 is usually too narrow, so it needn't be nearer the real one than the gap without."], "caution": "Some of these results are doubtful; see the notes after them.", "values": {"refractive_index_at_long_wavelengths": 1.85, "electronic_permittivity": 3.41, "refractive_index_at_589_nm": 1.89, "refractive_index_at_589_nm_by_polarisation": {"along b": 1.88, "along a": 1.88, "perpendicular to the ab plane": 1.92}, "birefringence_at_long_wavelengths": 0.029, "birefringence_at_589_nm": 0.032, "abbe_number": 25, "onset_of_direct_absorption_at_1_per_μm_eV": 4.43, "onset_above_band_gap_eV": 0.44, "onset_of_direct_absorption_at_10_per_μm_eV": 4.98, "direct_absorption_at_589_nm_per_μm": 0, "efficiency_of_an_ideal_solar_cell_0.5_μm_thick_by_direct_absorption_percent": 0.0}, "structure": {"cell": {"a": 7.424, "b": 4.278, "c": 7.708, "beta": 108.59}, "sites": [["K", "1a", 0, 0, 0], ["Na", "1e", 0.5, 0.5, 0], ["Tl", "1f", 0, 0.5, 0.5], ["Tl", "1g", 0.5, 0, 0.5], ["Cl", "2m", 0.2721, 0, 0.7788], ["Cl", "2n", 0.2577, 0.5, 0.2278]], "relaxed_in": "r²SCAN+rVV10", "starting_structure": "a calculated one from the Alexandria database"}, "ground_state": {"method": "r²SCAN+rVV10", "program": "dft", "energy_above_hull_meV_per_atom": 41, "magnetic_order": "none"}, "notes_on_the_results": {"notes": ["Every transition is moved up by 0.58 eV, which makes the least direct gap 4.37 eV, as in HSE06. The band gap in HSE06 is 3.99 eV, and without phonons nothing is absorbed between the two.", "The transition across r²SCAN+rVV10's least direct gap, at the zone-boundary point k = (0, 0, 0.5), is allowed: its Kane energy 2|p|²/m is 1.17 eV, as a mean over polarisations.", "Some polarisation reaches 1 per μm at 4.39 eV, and at 4.87 eV all of them do, a spread of 0.47 eV. The first polarisation lies perpendicular to the ab plane and the last along b, 90° apart.", "Up to 11 eV, the mean ε₂, smoothed by 0.1 eV, has peaks of 5.5 at 6.5 eV and 3.8 at 8.4 eV.", "Spin–orbit coupling, which is left out, narrows the least direct gap by 0.21 eV, and may move the onsets by as much."]}, "run_times": {"this_property": ["HSE06 single point with band energies (8 atoms, 45 k-points, bands at 9 k-points): 10 s on 16 vCPUs (Intel Xeon).", "r²SCAN+rVV10 single point with independent-particle optics (8 atoms, 80 k-points, 78 bands, k·p interpolation between the k-points): 26 s on 4 vCPUs (AMD EPYC).", "r²SCAN+rVV10 single point with independent-particle optics (8 atoms, 80 k-points, 1 k-point for the optics, 21 empty bands): 13 s on 4 vCPUs (AMD EPYC).", "Together these used 5.3 vCPU-minutes."]}}